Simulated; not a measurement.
{"formula": "WOBr4", "space_group": "I4", "property": "second-order optical susceptibility", "method": {"name": "r²SCAN perturbation theory to third order, for the electrons at low frequency with the ions held, on the structure from r²SCAN+rVV10", "program": "The DFT code, with our own scripts for the figures over directions", "known_error": "In our tests on CdTe, ZnGeP₂, GaAs and ZnO, whose gaps in r²SCAN are under 1.5 eV, the largest entries were 1.2, 1.2, 1.35 and 3.2 times those measured with infrared light (ZnO's by Zu et al., arXiv:2304.14532), and a smaller entry was far rougher."}, "notes": ["The response has local fields but no excitons, and keeps r²SCAN's own gap, which is about 1.3 eV on its k-mesh, though a mesh can miss the band edges.", "d is half of χ⁽²⁾, in Voigt's notation with x, y and z along a, b and c. Symmetry, and Kleinman's at low frequency, gives the entries that aren't listed, and all change sign in the inverted crystal.", "A powder's d is Kurtz and Perry's root mean square over orientations, which ignores phase matching. The largest d is a size, without its sign.", "The values leave out spin–orbit coupling.", "The remaining notes are on the crystal's structure and ground state.", "The gap of a halide in r²SCAN+rVV10 is typically 25 to 35% too narrow, by our tests.", "With spin–orbit coupling a gap in r²SCAN+rVV10 is usually too narrow, so it needn't be nearer the real one than the gap without."], "values": {"powder_d_pm_per_V": 17.9, "largest_d_with_pump_and_harmonic_polarised_alike_pm_per_V": 22.7, "light_polarised_for_that_d": "at θ = 29° from z, at any φ", "d_pm_per_V": {"d33": -22.0, "d31": -12.9}, "refractive_indices_for_light_polarised": {"across c": 2.54, "along c": 2.312}, "miller_ratio_pm_per_V": 0.136}, "structure": {"cell": {"a": 9.03, "c": 3.85}, "sites": [["W", "2a", 0, 0, 0], ["O", "2a", 0, 0, 0.4557], ["Br", "8c", 0.0715, 0.7388, 0.9377]], "relaxed_in": "r²SCAN+rVV10", "starting_structure": "a calculated one from the Materials Project"}, "ground_state": {"method": "r²SCAN+rVV10", "program": "dft", "energy_above_hull_meV_per_atom": 0, "magnetic_order": "none"}, "notes_on_the_results": {"notes": ["Miller's ratio is the powder's d over the cube of the mean linear susceptibility. The run bounds its own numerical error at 0.05 pm/V in an entry of d."]}, "run_times": {"this_property": ["r²SCAN DFPT Raman tensors and χ⁽²⁾ with their ground state (6 atoms, 81 k-points, further k-points of its own for the field's response): 72 s on 16 vCPUs (Intel Xeon)."]}}